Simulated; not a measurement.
{"formula": "Cu6Au5Ga", "space_group": "Cmmm", "property": "Bader charges", "method": {"name": "r²SCAN, with Bader's analysis of the density", "program": "our DFT code", "known_error": "In our tests on over 100 crystals, our DFT code's and VASP's mean charges of an element differed by 0.01 e in the median, and by about 0.3 e at most, in perchlorates, where our DFT code's match a calculation with all the electrons."}, "notes": ["Sites are numbered by element in the order of the structure's list, and are given only where an element's atoms differ by 0.05 e or more.", "A Bader charge is not an oxidation state: in a salt it's usually smaller, and in an alloy it also counts how the atoms share the space.", "Our own script averages the atoms' charges, and gives any maximum of the density on a bond between two like atoms of a non-metal or metalloid to those atoms.", "Electrons between the atoms, as in an electride, count as an atom's unless the density has a maximum there.", "The values leave out spin–orbit coupling."], "structure": {"cell": {"a": 3.984, "b": 11.936, "c": 7.24}, "sites": [["Cu", "4k", 0, 0, 0.2513], ["Cu", "8n", 0, 0.3357, 0.2538], ["Au", "2b", 0.5, 0, 0], ["Au", "4i", 0, 0.1674, 0], ["Au", "4j", 0, 0.1622, 0.5], ["Ga", "2c", 0.5, 0, 0.5]], "relaxed_in": "r²SCAN", "starting_structure": "a calculated one from the Alexandria database"}, "values": {"mean_charges_e": {"Cu": 0.29, "Au": -0.43, "Ga": 0.45}, "charges_of_unlike_sites_e": {"Au1": -0.37, "Au2": -0.35, "Au3": -0.54}, "mean_basin_volumes_Å3": {"Cu": 11.3, "Au": 18.2, "Ga": 13.1}}, "ground_state": {"method": "r²SCAN", "program": "our DFT code", "energy_above_hull_meV_per_atom": 15, "magnetic_order": "none"}, "notes_on_the_results": {"notes": ["The remaining notes are on the crystal's structure and ground state.", "The crystal's relaxation began in space group P2/m with 12 atoms in the primitive cell, and ended within 0.03 Å of the higher symmetry of space group Cmmm."]}, "run_times": {"this_property": ["Our DFT code, r²SCAN single point with Bader charges (12 atoms, 540 k-points): 16 s on 16 vCPUs (AMD EPYC)."]}}